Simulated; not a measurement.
{"step": "CH3CH(CH3)NCHCH* → CH3C(CH3)NCHCH* + H*", "face": "NiSi₂(111)", "about": "Part of a network of reactions for the thermal atomic layer deposition of NiSi2 on itself. The slab was cut from the crystal at rev-vdW-DF2's lattice (a = 5.437 Å), and is 10.9 Å thick, with its lowest 50% of atoms held and Si outermost. In rev-vdW-DF2 it had the lowest surface energy of 18 endings of 9 low-index faces that aren't polar, each in its smallest cell, at chemical potentials midway between those of the film's equilibria with its two neighbouring solids. In rev-vdW-DF2's tests of this slab with Cl, CO and an adatom, a finer k-mesh than the energies' moved an energy of adsorption by up to 0.02 eV (2.5%), a wider cell (where the site was the same) by 0.009 eV (1.1%), and more held layers by 0.01 eV (1.2%), where the percentages are of those energies' mean size.", "method": "Plane-wave PAW DFT in our DFT code. rev-vdW-DF2 made the structures and vibrations, from starts that learned potentials proposed, and r²SCAN+rVV10, optB88-vdW and RPBE are single points on those structures. optB88-vdW is close kin to rev-vdW-DF2, so their agreement shows little, and RPBE has no dispersion, so it binds large fragments too weakly. A star marks what is adsorbed. Each fragment is alone in its cell on a clean face, where a film that grows is crowded and rough. Energies are electronic, with no zero-point energy unless they say so. The slab is Ni36Si72, with its lowest 54 atoms held, in a cell of 1.15 nm² by 30 Å, with a dipole correction. Its k-mesh is 2×2 shifted for structures and 3×3 shifted for energies, which are extrapolated from a Gaussian smearing of 0.2 eV. Each energy had a search for lower electronic states. rev-vdW-DF2's also tested for a magnet, and the other methods have spin only where it found one. Wavenumbers are with the slab held still, so by the reduced mass the stretch of a bond to one of its atoms is too low, by up to about half where that atom is much the lighter. Reactants and products are each at their lowest found, and apart, from runs that aren't among those timed here. Atoms count as bonded within 1.22 times the sum of their covalent radii plus 0.1 Å, and hollows of different stacking aren't told apart.", "search": "The learned potential PET-MAD began 18 scans and 40 guesses with the bonds half made, and refined the lowest, which it also tried at 24 other places. Another learned potential climbed from 32 copies of the lowest tops. DFT tried 3 of the lowest paths, and a lower one may exist. Moves between sites and conformers are taken to be faster than the step. One calculator jumped between all these structures, which is the likely cause of any warning on its trajectory's energy.", "known_errors": ["Against 15 barriers of small molecules on Ru, Rh, Ir and NiAl, derived from measurements (three are those of functionals that match molecular beams, one of them RPBE), the mean absolute error was 0.41 eV (46% of the mean size) in rev-vdW-DF2, 0.50 (55%) in r²SCAN+rVV10, 0.35 (39%) in optB88-vdW and 0.16 (18%) in RPBE. On average rev-vdW-DF2 put the 7 from the gas 0.56 eV (77%) too low, the 5 splittings on the surface 0.29 eV (31%) too low and the 3 recombinations 0.28 eV (22%) too high. In rev-vdW-DF2, 29 differences between them of over 0.2 eV (0.87 on average) were 58% off, and 86% had the right sign. So rev-vdW-DF2 missed our pass mark (0.2 eV and 25%, with differences under 50% off and 85% right in sign). RPBE met it. Trends between faces are barely tested. No measured case had a halogen, a precursor or a large ligand, or was on Mo or a silicide.", "A random 162 steps were searched again on PET-MAD alone, about three times as hard and from another seed. In rev-vdW-DF2 its top was over 0.1 eV lower (about 14% of a typical barrier) in 24, and that much higher in 11. Only 10 of the lower ones were converged saddles that lead to the products, and those were at most 0.5 eV lower.", "As a test of the program alone, VASP made r²SCAN+rVV10 single points on the same structures for 1099 steps of smaller fragments without spin. Its barriers differed from our DFT code's by a mean 0.004 eV (0.6% of their mean size), and by at most 0.03."], "outcome": "The top is a saddle that was converged on DFT's forces, with a negative curvature along its mode. DFT relaxations from its two sides gave the structures before and after it. Those could stop at 0.05 eV/Å, so either may be a shelf and no true minimum.", "top_above_the_reactants_eV": {"rev-vdW-DF2": 1.4, "r²SCAN+rVV10": 1.47, "optB88-vdW": 1.43, "RPBE": 1.55, "range": "0.15 eV, 10% of their mean size (0.07 eV without RPBE)"}, "reaction_energy_eV": {"rev-vdW-DF2": 0.77, "r²SCAN+rVV10": 0.69, "optB88-vdW": 0.83, "RPBE": 1.24, "range": "0.55 eV, 62% of their mean size (0.14 eV without RPBE)", "signs": "agree"}, "rates": {"about": "By transition-state theory, at kT/h over the highest in free energy of the top and the two sides, with no tunnelling, diffusion or count of equivalent paths. Where two fragments meet, a constant is per site, and is to be multiplied by both coverages. The adsorbate's atoms vibrate harmonically on a rigid slab, with imaginary modes and those under 50 cm⁻¹ raised to that, which understates the entropy of what is loosely bound.", "°C": [200, 300, 400], "forward": {"rev-vdW-DF2_zero_point_change_to_the_top_eV": -0.18, "rev-vdW-DF2_prefactor_over_the_top_at_300_°C_per_s": "1.9e+12", "log10_rate_constant_per_s": {"rev-vdW-DF2": [-0.8, 1.6, 3.2], "r²SCAN+rVV10": [-1.5, 0.9, 2.7], "optB88-vdW": [-1.1, 1.3, 2.9], "RPBE": [-2.4, 0.2, 2.1], "range": [1.6, 1.4, 1.1], "range_without_RPBE": [0.7, 0.7, 0.5]}}, "backward": {"rev-vdW-DF2_zero_point_change_to_the_top_eV": -0.04, "rev-vdW-DF2_prefactor_over_the_top_at_300_°C_per_s": "2.8e+13", "log10_rate_constant_per_s": {"rev-vdW-DF2": [7.1, 8.3, 9.1], "r²SCAN+rVV10": [5.5, 6.9, 7.9], "optB88-vdW": [7.4, 8.5, 9.2], "RPBE": [10.5, 11.0, 11.4], "range": [5.0, 4.1, 3.5], "range_without_RPBE": [1.9, 1.6, 1.3]}}}, "in_rev-vdW-DF2": {"apart": {"CH3CH(CH3)NCHCH*": "C to 1 Si; N to 1 Si", "CH3C(CH3)NCHCH*": "C to 1 Si (×2); N to 1 Ni and 1 Si", "H*": "H to 1 Si"}, "along_the_path": {"before": {"eV_against_the_top_on_the_structures_mesh": -1.39, "parting_C6–H7_Å": 1.11, "bonded": "C to 1 Si; N to 1 Si"}, "top": {"eV_against_the_top_on_the_structures_mesh": 0.0, "parting_C6–H7_Å": 1.71, "bonded": "C to 1 Si; N to 1 Si; H to 1 Si"}, "after": {"eV_against_the_top_on_the_structures_mesh": -0.29, "parting_C6–H7_Å": 3.27, "bonded": "C to 1 Si; N to 1 Si; H to 1 Si"}}, "at_the_top": {"bonds_to_the_slab_Å": {"C1–Si(s)": [1.88], "N5–Si(s)": [1.89], "H7–Si(s)": [1.62]}, "own_bonds_Å": {"C1–C3": 1.35, "C3–N5": 1.44, "N5–C6": 1.36, "C6–C8": 1.51, "C6–C12": 1.5}, "bader_charge_e": -1.51, "bader_charges_e": {"C1": -0.67, "C3": 0.27, "N5": -1.36, "C6": 0.45, "C8": 0.03, "C12": 0.01}, "work_function_eV": {"clean": 4.74, "with_it": 3.8}, "largest_move_of_a_slab_atom_Å": 0.26, "wavenumbers_cm-1": "561i 81 109 137 168 173 216 248 262 295 370 394 482 508 612 678 726 800 863 914 929 947 977 1024 1048 1181 1237 1282 1329 1352 1358 1395 1417 1423 1436 1458 1531 2904 2911 2974 2997 2998 3029 3033 3043", "structure_Å": "C1 0.00 0.00 1.70; H2 -0.93 -0.24 2.23; C3 0.76 0.95 2.28; H4 0.44 1.39 3.24; N5 2.03 1.48 1.84; C6 3.10 1.05 2.57; H7 3.79 -0.10 1.51; C8 2.90 0.04 3.67; H9 2.27 -0.80 3.35; H10 2.42 0.51 4.54; H11 3.88 -0.34 3.99; C12 4.26 1.98 2.79; H13 5.23 1.48 2.67; H14 4.22 2.85 2.12; H15 4.21 2.35 3.83; Si(s) 0.20 -0.71 -0.02; Si(s) 2.08 2.38 0.18; Si(s) 3.99 -0.71 0.02"}}, "run_times": ["a search for a fragment's poses with the learned potential PET-MAD (123 atoms): 1,310 s on 16 vCPUs (AMD EPYC).", "a search for a step's saddles with the learned potential PET-MAD (123 atoms): 2,070 s on 16 vCPUs (Intel Xeon).", "rev-vdW-DF2 search for a saddle and its ends in our DFT code, with the learned potential PET-MAD choosing the steps (123 atoms): 1,128 s on 16 vCPUs (AMD EPYC).", "rev-vdW-DF2 relaxation of a slab in our DFT code (108 atoms): 33 s on 16 vCPUs (AMD EPYC).", "rev-vdW-DF2 single point on a slab in our DFT code, with a search for lower electronic states, 3 runs (108 to 123 atoms): 26 to 335 s each on 16 vCPUs (AMD EPYC).", "r²SCAN+rVV10 single point on a slab in our DFT code, with a search for lower electronic states, 2 runs (108 to 123 atoms): 154 to 199 s each on 16 vCPUs (AMD EPYC).", "optB88-vdW single point on a slab in our DFT code, with a search for lower electronic states, 2 runs (108 to 123 atoms): 47 to 65 s each on 16 vCPUs (AMD EPYC).", "RPBE single point on a slab in our DFT code, with a search for lower electronic states, 2 runs (108 to 123 atoms): 34 to 101 s each on 16 vCPUs (AMD EPYC, Intel Xeon).", "searches for saddles and their ends with a learned potential, and not DFT (123 atoms): 10 s on one shared H100.", "rev-vdW-DF2 force constants of an adsorbate by finite differences in our DFT code, 3 runs (123 atoms): 828 to 986 s each on 16 vCPUs (AMD EPYC, Intel Xeon)."]}